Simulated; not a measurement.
{"series": "A free film of a compound in the phase wurtzite (P6₃mc) with (11-20) faces, 10 layers of cations thick, with its lattice free, bare", "what_changes": "the compound", "about": "These values are gathered from the members' own records, and the series may have further members that aren't given here. A pair of members is compared in the methods that have both. The methods disagree on it if two put it in opposite orders, each by more than any stated margin, and it's otherwise too close to tell if one is within that margin. Signs are counted likewise. A percentage is null where the mean size is within the margin. Agreement between methods doesn't show that they're right.", "quantities": [{"quantity": "the mean surface energy of its two faces, in J/m²", "methods_and_checks": ["Single points, in VASP unless another code is named, on r²SCAN+rVV10 structures that the learned potential PET-MAD searched, at 0 K with static nuclei. One-shot HSE06 is HSE06's energy and levels on r²SCAN+rVV10's orbitals, without self-consistency. r²SCAN+rVV10's bare surface energies, as means over Wulff shapes, against 17 measured on oxides, nearly all by calorimetry on powders: 28% off on average (our mark is 25%), and 7 are too large in size; the changes between them are 79% off (mark 50%), and 37 of 49 go the right way. This missed our marks. The measurements disagree too: monoclinic ZrO2 has 3.45 J/m² by its heat of solution (Radha et al., 2009), and 1.93 by that of adsorbing water (Drazin and Castro, 2015). r²SCAN+rVV10's shifts of the outer atoms, against 18 from diffraction on TiO2, Al2O3, MgO and ZnO: 64% off on average (our mark is 40%), and 12 are too large in size; 16 of 18 have the right sign. This missed our marks. A search with twice the effort, from another seed, found a lower form, by over 0.02 J/m², in 0 of 40 bare films that keep their phase. The largest gain was 0.00 J/m², or 0% of their mean surface energy. The records give the forms so found, but a film with no such start may have missed as much."], "members": [{"member": "AlN", "r²SCAN+rVV10": 2.741, "r²SCAN": 2.538, "PBEsol": 2.436, "LDA": 2.583, "one-shot HSE06": 2.449}, {"member": "GaN", "r²SCAN+rVV10": 2.191, "r²SCAN": 1.958, "PBEsol": 1.863, "LDA": 2.053, "one-shot HSE06": 1.872}, {"member": "ZnO", "r²SCAN+rVV10": 1.347, "r²SCAN": 1.159, "PBEsol": 1.04, "LDA": 1.224, "one-shot HSE06": 1.03}], "agreement": {"margin": 0.02, "all methods": {"on_each_member's_sign": {"agree": 3, "disagree": 0}, "on_each_pair's_order": {"agree": 3, "disagree": 0}}, "r²SCAN against r²SCAN+rVV10": {"on_each_member's_sign": {"agree": 3, "disagree": 0}, "on_each_pair's_order": {"agree": 3, "disagree": 0}, "mean_difference": -0.208, "mean_absolute_difference_as_percent_of_the_mean_size": 9.9, "mean_absolute_difference_in_changes_between_members_as_percent_of_their_mean_size": 3.2}, "PBEsol against r²SCAN+rVV10": {"on_each_member's_sign": {"agree": 3, "disagree": 0}, "on_each_pair's_order": {"agree": 3, "disagree": 0}, "mean_difference": -0.313, "mean_absolute_difference_as_percent_of_the_mean_size": 15.0, "mean_absolute_difference_in_changes_between_members_as_percent_of_their_mean_size": 1.6}, "LDA against r²SCAN+rVV10": {"on_each_member's_sign": {"agree": 3, "disagree": 0}, "on_each_pair's_order": {"agree": 3, "disagree": 0}, "mean_difference": -0.14, "mean_absolute_difference_as_percent_of_the_mean_size": 6.7, "mean_absolute_difference_in_changes_between_members_as_percent_of_their_mean_size": 2.5}, "one-shot HSE06 against r²SCAN+rVV10": {"on_each_member's_sign": {"agree": 3, "disagree": 0}, "on_each_pair's_order": {"agree": 3, "disagree": 0}, "mean_difference": -0.309, "mean_absolute_difference_as_percent_of_the_mean_size": 14.8, "mean_absolute_difference_in_changes_between_members_as_percent_of_their_mean_size": 1.9}}}, {"quantity": "the film's energy over the compound's usual crystal, in meV per cation", "methods_and_checks": ["Single points, in VASP unless another code is named, on r²SCAN+rVV10 structures that the learned potential PET-MAD searched, at 0 K with static nuclei. One-shot HSE06 is HSE06's energy and levels on r²SCAN+rVV10's orbitals, without self-consistency. r²SCAN+rVV10's bare surface energies, as means over Wulff shapes, against 17 measured on oxides, nearly all by calorimetry on powders: 28% off on average (our mark is 25%), and 7 are too large in size; the changes between them are 79% off (mark 50%), and 37 of 49 go the right way. This missed our marks. The measurements disagree too: monoclinic ZrO2 has 3.45 J/m² by its heat of solution (Radha et al., 2009), and 1.93 by that of adsorbing water (Drazin and Castro, 2015). r²SCAN+rVV10's shifts of the outer atoms, against 18 from diffraction on TiO2, Al2O3, MgO and ZnO: 64% off on average (our mark is 40%), and 12 are too large in size; 16 of 18 have the right sign. This missed our marks. A search with twice the effort, from another seed, found a lower form, by over 0.02 J/m², in 0 of 40 bare films that keep their phase. The largest gain was 0.00 J/m², or 0% of their mean surface energy. The records give the forms so found, but a film with no such start may have missed as much."], "members": [{"member": "AlN", "r²SCAN+rVV10": 456.7, "r²SCAN": 422.9, "PBEsol": 406.0, "LDA": 430.4, "one-shot HSE06": 408.1}, {"member": "GaN", "r²SCAN+rVV10": 391.5, "r²SCAN": 349.8, "PBEsol": 332.8, "LDA": 366.8, "one-shot HSE06": 334.4}, {"member": "ZnO", "r²SCAN+rVV10": 244.6, "r²SCAN": 210.4, "PBEsol": 188.9, "LDA": 222.2, "one-shot HSE06": 187.1}], "agreement": {"margin": 3.0, "all methods": {"on_each_member's_sign": {"agree": 3, "disagree": 0}, "on_each_pair's_order": {"agree": 3, "disagree": 0}}, "r²SCAN against r²SCAN+rVV10": {"on_each_member's_sign": {"agree": 3, "disagree": 0}, "on_each_pair's_order": {"agree": 3, "disagree": 0}, "mean_difference": -36.6, "mean_absolute_difference_as_percent_of_the_mean_size": 10.0, "mean_absolute_difference_in_changes_between_members_as_percent_of_their_mean_size": 3.7}, "PBEsol against r²SCAN+rVV10": {"on_each_member's_sign": {"agree": 3, "disagree": 0}, "on_each_pair's_order": {"agree": 3, "disagree": 0}, "mean_difference": -55.0, "mean_absolute_difference_as_percent_of_the_mean_size": 15.1, "mean_absolute_difference_in_changes_between_members_as_percent_of_their_mean_size": 3.8}, "LDA against r²SCAN+rVV10": {"on_each_member's_sign": {"agree": 3, "disagree": 0}, "on_each_pair's_order": {"agree": 3, "disagree": 0}, "mean_difference": -24.5, "mean_absolute_difference_as_percent_of_the_mean_size": 6.7, "mean_absolute_difference_in_changes_between_members_as_percent_of_their_mean_size": 1.8}, "one-shot HSE06 against r²SCAN+rVV10": {"on_each_member's_sign": {"agree": 3, "disagree": 0}, "on_each_pair's_order": {"agree": 3, "disagree": 0}, "mean_difference": -54.4, "mean_absolute_difference_as_percent_of_the_mean_size": 14.9, "mean_absolute_difference_in_changes_between_members_as_percent_of_their_mean_size": 4.2}}}, {"quantity": "the film's gap, in eV", "methods_and_checks": ["Single points, in VASP unless another code is named, on r²SCAN+rVV10 structures that the learned potential PET-MAD searched, at 0 K with static nuclei. One-shot HSE06 is HSE06's energy and levels on r²SCAN+rVV10's orbitals, without self-consistency. The crystals' ionisation energies in HSE06, one-shot or self-consistent, against 9 from photoemission on oxides and GaN: 7% off on average (our mark is 10%), and 3 are too large in size; the changes between them are 71% off (mark 50%), and 24 of 27 go the right way. This missed our marks. A search with twice the effort, from another seed, found a lower form, by over 0.02 J/m², in 0 of 40 bare films that keep their phase. The largest gain was 0.00 J/m², or 0% of their mean surface energy. The records give the forms so found, but a film with no such start may have missed as much. One-shot gaps are wider than self-consistent ones by 10% in TiO2, 32% in CeO2, and within 5% of them in our other compounds that had both."], "members": [{"member": "AlN", "r²SCAN+rVV10": 3.7, "one-shot HSE06": 4.43}, {"member": "GaN", "r²SCAN+rVV10": 2.16, "one-shot HSE06": 3.03}, {"member": "ZnO", "r²SCAN+rVV10": 1.44, "one-shot HSE06": 2.77}], "agreement": {"margin": 0.05, "one-shot HSE06 against r²SCAN+rVV10": {"on_each_member's_sign": {"agree": 3, "disagree": 0}, "on_each_pair's_order": {"agree": 3, "disagree": 0}, "mean_difference": 0.977, "mean_absolute_difference_as_percent_of_the_mean_size": 40.1, "mean_absolute_difference_in_changes_between_members_as_percent_of_their_mean_size": 26.5}}}, {"quantity": "the crystal's ionisation energy through the film's faces, as their mean, in eV", "methods_and_checks": ["Single points, in VASP unless another code is named, on r²SCAN+rVV10 structures that the learned potential PET-MAD searched, at 0 K with static nuclei. One-shot HSE06 is HSE06's energy and levels on r²SCAN+rVV10's orbitals, without self-consistency. The crystals' ionisation energies in HSE06, one-shot or self-consistent, against 9 from photoemission on oxides and GaN: 7% off on average (our mark is 10%), and 3 are too large in size; the changes between them are 71% off (mark 50%), and 24 of 27 go the right way. This missed our marks. A search with twice the effort, from another seed, found a lower form, by over 0.02 J/m², in 0 of 40 bare films that keep their phase. The largest gain was 0.00 J/m², or 0% of their mean surface energy. The records give the forms so found, but a film with no such start may have missed as much. One-shot gaps are wider than self-consistent ones by 10% in TiO2, 32% in CeO2, and within 5% of them in our other compounds that had both."], "members": [{"member": "AlN", "r²SCAN+rVV10": 6.23, "one-shot HSE06": 6.8}, {"member": "GaN", "r²SCAN+rVV10": 6.09, "one-shot HSE06": 6.63}, {"member": "ZnO", "r²SCAN+rVV10": 6.25, "one-shot HSE06": 7.31}], "agreement": {"margin": 0.05, "one-shot HSE06 against r²SCAN+rVV10": {"on_each_member's_sign": {"agree": 3, "disagree": 0}, "on_each_pair's_order": {"agree": 2, "disagree": 0, "too_close_to_tell": 1}, "mean_difference": 0.723, "mean_absolute_difference_as_percent_of_the_mean_size": 11.7, "mean_absolute_difference_in_changes_between_members_as_percent_of_their_mean_size": 325.0}}}, {"quantity": "the mean strain of the free lattice, in per cent", "methods_and_checks": ["Single points, in VASP unless another code is named, on r²SCAN+rVV10 structures that the learned potential PET-MAD searched, at 0 K with static nuclei. One-shot HSE06 is HSE06's energy and levels on r²SCAN+rVV10's orbitals, without self-consistency. It hasn't been checked against measurements. A search with twice the effort, from another seed, found a lower form, by over 0.02 J/m², in 0 of 40 bare films that keep their phase. The largest gain was 0.00 J/m², or 0% of their mean surface energy. The records give the forms so found, but a film with no such start may have missed as much."], "members": [{"member": "AlN", "r²SCAN+rVV10": 0.28}, {"member": "GaN", "r²SCAN+rVV10": 0.31}, {"member": "ZnO", "r²SCAN+rVV10": 0.39}]}, {"quantity": "the polar shift in the film's middle, as a percentage of the crystal's", "methods_and_checks": ["Single points, in VASP unless another code is named, on r²SCAN+rVV10 structures that the learned potential PET-MAD searched, at 0 K with static nuclei. One-shot HSE06 is HSE06's energy and levels on r²SCAN+rVV10's orbitals, without self-consistency. It hasn't been checked against measurements. A search with twice the effort, from another seed, found a lower form, by over 0.02 J/m², in 0 of 40 bare films that keep their phase. The largest gain was 0.00 J/m², or 0% of their mean surface energy. The records give the forms so found, but a film with no such start may have missed as much."], "members": [{"member": "AlN", "r²SCAN+rVV10": 100.0}, {"member": "GaN", "r²SCAN+rVV10": 100.0}, {"member": "ZnO", "r²SCAN+rVV10": 102.0}]}]}